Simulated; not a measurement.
{"material": "amorphous SiO₂/largely crystalline HfO₂ with an oxide layer of 75% Na and 25% Tb", "family": "dipole layers between amorphous silica and largely crystalline hafnia", "design": {"dopant": "Na", "codopant": "Tb", "share": 25}, "added_cations_1e14_per_cm2": {"Na": 5.44, "Tb": 1.81}, "method": "Learned potentials made this structure. NEP89 quenched the two films, and PET-MAD relaxed them, and then, with every mass set to 25 u, melted the middle of the stack at 5000 K, held it at 3200 K for 4.5 ps, cooled it to 1400 K in 9 ps and then to 100 K, and relaxed it. r²SCAN in our DFT code at 500 eV (PAW, Γ point, dipole correction) then relaxed it for up to 12 steps, towards 0.12 eV/Å. Atoms tagged 0 stayed where the potentials put them, and those tagged 2 moved as one body. The undoped stacks' and crystalline oxides' values were calculated beforehand in our DFT code, with the same PAW files. A threshold shift is the vacuum step of a blank, which is the same stack with a layer of HfO₂, less this stack's. The learned potential is poor for open 4f shells, so it melted Y in place of Tb, and only the DFT relaxation tells the two apart. There Tb is trivalent, with its 4f electrons held in the core, so their levels are left out of the gap.", "check_against_measurements": "This method missed its check: for six elements, differences between mean shifts were 0.32 V off, where 0.25 was allowed and predicting no change gives 0.44. That supports a large change's direction, and not its size. The other quantities are unchecked. No measured shift was compared for Na. No measured shift was compared for Tb.", "limits": "There is no silicon channel, gate metal or fixed charge, and the layer was put at the interface by hand. The potentials have no explicit long-range electrostatics. PET-MAD's energies favour large dipoles more than r²SCAN's do, so it probably exaggerates differences between layers. The slab's free faces can set its gap. The melt's height is fixed by an assumed volume for each oxide, which the added thickness mostly repeats.", "note": "This is one small glass. Its step scatters from glass to glass by 0.6 to 1.2 V, depending on the layer, so only the mean of many is a prediction. A state's shares are as our DFT code divides it among the atoms, and another division would give other shares.", "caution": "Some of these results are doubtful; see the notes after them.", "zero_of_the_shifts": "The blank only adds HfO₂ to HfO₂, which should shift nothing, yet its vacuum step lies 0.26 ± 0.05 V from that of the stack with no layer, for an unknown cause. So the zero of these shifts is unsure by about that much, and those from the blank were mostly more negative than the measured ones.", "threshold_shift_of_all_cells_V": {"mean": -1.317, "standard_error": 0.083, "cells": 126, "mean_from_the_stack_with_no_layer": -1.059}, "r2SCAN": {"vacuum_step_hafnia_less_silica_eV": -0.833, "slab_gap_eV": 3.975, "highest_filled_state_shares": {"Si": 0.0, "O": 0.95, "Hf": 0.04, "Na": 0.0, "Tb": 0.0}, "lowest_empty_state_shares": {"Si": 0.0, "O": 0.4, "Hf": 0.58, "Na": 0.0, "Tb": 0.01}, "threshold_shift_V": -1.569, "largest_force_left_eV_per_angstrom": 0.109, "dopants": {"Na": {"effective_coordination_number": 4.28, "oxygen_bond_angstrom": 2.382, "share_of_its_oxygens_on_Si": 0.57, "share_of_its_oxygens_on_Hf": 0.61}, "Tb": {"effective_coordination_number": 5.43, "oxygen_bond_angstrom": 2.288, "share_of_its_oxygens_on_Si": 0.17, "share_of_its_oxygens_on_Hf": 0.92}}, "Si_O_Si_bridges": 43, "oxygens_on_one_Si": 11, "O_O_bonds": 0}, "structure_from_the_learned_potentials": {"cell_angstrom": [10.5, 10.5, 28.0], "elements": "Si O O O O O Si Si Si O O Si O O O O Si O Si O O Si Si O O O Si O O Si O O Si Si O Si O Si O O Si Si Si O O O O O Si O O O O O O O O O Si O O O Si O Si O Si O O O Si O Hf Hf Hf O O O O O O O O O O O O Hf Hf Hf O O Hf Hf Hf O Hf Hf O Hf Hf O O O O O Hf O O O Hf Hf O Hf O O O Hf O Hf O O O O O O O O Hf O O O O O O Hf Hf Hf O Hf O O O O Na Na O O O Na Na Na Tb Na O O Tb O", "tags": "11100010111010010101100000010100011110001100100101010010101101101001010122221122211221111112112221212121112211112111221221111222221221212221112211111111111111", "positions_angstrom": [[8.387, 5.656, 11.391], [8.757, 5.073, 9.829], [4.455, 0.262, 9.674], [1.648, 9.165, 5.495], [3.771, 7.743, 5.118], [7.476, 1.032, 5.758], [0.035, 4.056, 13.106], [8.667, 5.42, 8.172], [5.877, 5.97, 13.154], [9.548, 3.864, 14.455], [3.386, 5.882, 16.363], [5.131, 8.196, 5.904], [1.508, 4.813, 13.738], [7.151, 5.95, 8.052], [3.136, 3.356, 7.061], [5.878, 7.452, 12.432], [9.757, 3.975, 6.149], [6.953, 5.152, 12.133], [4.71, 3.02, 7.033], [2.744, 2.867, 11.682], [1.951, 4.19, 9.307], [0.182, 9.459, 6.111], [2.316, 7.725, 5.814], [6.136, 0.165, 7.781], [9.752, 8.157, 5.774], [8.655, 4.036, 7.338], [6.038, 0.501, 6.221], [8.079, 1.185, 13.568], [9.465, 2.635, 5.344], [1.864, 4.037, 10.917], [4.958, 1.707, 6.095], [1.26, 6.576, 5.395], [10.224, 6.617, 5.959], [4.563, 9.275, 10.348], [2.451, 0.532, 13.055], [2.278, 2.165, 13.119], [7.375, 9.294, 14.803], [5.891, 5.716, 7.063], [1.317, 1.88, 8.362], [0.708, 3.971, 6.866], [5.668, 1.219, 9.056], [2.75, 5.72, 12.992], [0.189, 0.71, 8.521], [9.818, 6.382, 7.531], [7.783, 9.474, 12.244], [0.458, 9.828, 7.687], [9.933, 0.17, 5.396], [6.88, 1.471, 10.037], [9.016, 1.282, 6.112], [0.351, 3.753, 11.4], [6.062, 6.858, 5.889], [10.22, 0.498, 10.006], [9.345, 1.273, 7.733], [4.539, 5.926, 7.954], [3.732, 8.0, 9.712], [2.402, 7.455, 7.424], [8.148, 7.237, 11.065], [9.585, 5.311, 5.221], [3.896, 10.228, 13.251], [2.405, 5.494, 11.425], [4.741, 8.423, 7.475], [3.149, 2.743, 14.355], [8.255, 10.084, 13.701], [5.104, 2.772, 8.577], [6.98, 8.24, 11.578], [5.697, 9.625, 5.398], [1.774, 3.389, 7.931], [9.531, 5.362, 12.479], [5.662, 4.224, 6.463], [4.358, 5.316, 13.14], [3.788, 7.325, 8.231], [6.172, 8.885, 10.316], [4.4, 4.507, 22.443], [7.9, 9.76, 22.461], [6.15, 1.843, 21.346], [7.9, 0.728, 21.068], [6.898, 9.388, 17.728], [6.495, 1.334, 16.149], [6.152, 8.465, 22.83], [4.401, 3.254, 20.858], [7.904, 8.509, 20.875], [3.062, 4.662, 18.763], [9.657, 1.573, 19.173], [6.148, 5.654, 22.875], [6.147, 0.408, 22.882], [6.413, 3.322, 14.366], [5.701, 4.713, 18.5], [4.292, 6.305, 18.287], [6.492, 7.974, 15.936], [0.805, 4.751, 18.951], [9.681, 9.294, 17.612], [4.4, 0.727, 21.061], [3.054, 7.744, 15.522], [1.028, 1.264, 18.394], [4.4, 9.761, 22.458], [0.9, 0.728, 21.061], [0.9, 4.508, 22.448], [5.09, 2.126, 15.083], [4.403, 8.506, 20.874], [7.563, 3.934, 18.856], [7.899, 4.507, 22.446], [4.071, 2.866, 16.75], [2.65, 0.411, 22.879], [0.698, 2.42, 13.37], [8.04, 3.291, 17.094], [1.28, 0.885, 16.45], [2.652, 7.097, 21.355], [9.647, 3.215, 22.821], [6.274, 2.155, 19.145], [0.975, 3.287, 17.644], [4.365, 3.098, 18.706], [0.881, 8.141, 18.436], [9.653, 8.467, 22.831], [7.871, 7.982, 18.684], [0.811, 6.125, 17.592], [4.056, 9.401, 11.869], [7.901, 5.982, 21.063], [9.65, 1.846, 21.35], [1.718, 9.912, 18.685], [9.652, 7.098, 21.356], [2.652, 5.656, 22.876], [9.707, 7.36, 19.325], [6.096, 7.154, 19.244], [9.342, 4.73, 19.061], [2.796, 1.872, 19.238], [2.652, 3.215, 22.813], [0.896, 3.255, 20.864], [9.651, 0.41, 22.882], [2.65, 1.844, 21.344], [7.9, 3.255, 20.861], [4.67, 7.918, 16.893], [9.65, 5.655, 22.876], [0.902, 5.98, 21.062], [2.741, 7.29, 19.17], [0.901, 8.506, 20.874], [8.152, 2.54, 15.138], [0.9, 9.762, 22.457], [6.151, 7.098, 21.354], [6.149, 3.213, 22.815], [0.003, 10.034, 15.901], [1.407, 8.46, 16.313], [7.763, 6.922, 17.0], [4.402, 5.98, 21.057], [2.65, 8.468, 22.828], [8.111, 10.1, 9.555], [9.324, 5.4, 16.4], [2.563, 7.135, 13.696], [9.137, 1.008, 16.081], [3.927, 9.313, 14.58], [8.926, 2.597, 9.897], [6.444, 2.138, 12.163], [3.997, 9.638, 18.958], [7.869, 0.825, 17.829], [0.305, 0.208, 12.118], [6.256, 6.4, 14.67], [9.835, 9.746, 13.988], [2.288, 3.998, 16.035], [5.0, 0.888, 13.454]]}, "structure_after_r2SCAN": {"cell_angstrom": [10.5, 10.5, 28.0], "elements": "Si O O O O O Si Si Si O O Si O O O O Si O Si O O Si Si O O O Si O O Si O O Si Si O Si O Si O O Si Si Si O O O O O Si O O O O O O O O O Si O O O Si O Si O Si O O O Si O Hf Hf Hf O O O O O O O O O O O O Hf Hf Hf O O Hf Hf Hf O Hf Hf O Hf Hf O O O O O Hf O O O Hf Hf O Hf O O O Hf O Hf O O O O O O O O Hf O O O O O O Hf Hf Hf O Hf O O O O Na Na O O O Na Na Na Tb Na O O Tb O", "tags": "11100010111010010101100000010100011110001100100101010010101101101001010122221122211221111112112221212121112211112111221221111222221221212221112211111111111111", "positions_angstrom": [[8.477, 5.723, 11.316], [8.802, 5.058, 9.796], [4.445, 0.28, 9.631], [1.648, 9.165, 5.495], [3.771, 7.743, 5.118], [7.476, 1.032, 5.758], [0.148, 4.174, 12.992], [8.667, 5.42, 8.172], [5.968, 6.013, 13.038], [9.648, 3.958, 14.303], [3.6, 5.979, 16.108], [5.131, 8.196, 5.904], [1.615, 4.944, 13.6], [7.151, 5.95, 8.052], [3.136, 3.356, 7.061], [5.966, 7.478, 12.284], [9.757, 3.975, 6.149], [7.059, 5.197, 12.039], [4.71, 3.02, 7.033], [2.813, 2.94, 11.515], [1.975, 4.283, 9.222], [0.182, 9.459, 6.111], [2.316, 7.725, 5.814], [6.136, 0.165, 7.781], [9.752, 8.157, 5.774], [8.655, 4.036, 7.338], [6.038, 0.501, 6.221], [8.184, 1.282, 13.289], [9.465, 2.635, 5.344], [1.936, 4.139, 10.819], [4.958, 1.707, 6.095], [1.26, 6.576, 5.395], [10.224, 6.617, 5.959], [4.589, 9.283, 10.269], [2.556, 0.62, 12.899], [2.372, 2.252, 12.964], [7.426, 9.402, 14.519], [5.891, 5.716, 7.063], [1.317, 1.88, 8.362], [0.708, 3.971, 6.866], [5.673, 1.228, 9.041], [2.869, 5.817, 12.844], [0.189, 0.71, 8.521], [9.818, 6.382, 7.531], [7.835, 9.546, 11.985], [0.458, 9.828, 7.687], [9.933, 0.17, 5.396], [6.894, 1.496, 10.0], [9.016, 1.282, 6.112], [0.423, 3.878, 11.302], [6.062, 6.858, 5.889], [10.227, 0.517, 10.004], [9.345, 1.273, 7.733], [4.539, 5.926, 7.954], [3.712, 8.016, 9.696], [2.402, 7.455, 7.424], [8.216, 7.278, 10.902], [9.585, 5.311, 5.221], [4.005, 10.331, 13.111], [2.5, 5.594, 11.286], [4.741, 8.423, 7.475], [3.275, 2.848, 14.151], [8.332, 10.177, 13.427], [5.104, 2.772, 8.577], [7.035, 8.27, 11.403], [5.697, 9.625, 5.398], [1.774, 3.389, 7.931], [9.645, 5.503, 12.387], [5.662, 4.224, 6.463], [4.456, 5.359, 12.978], [3.788, 7.325, 8.231], [6.184, 8.873, 10.148], [4.587, 4.542, 22.147], [8.087, 9.795, 22.165], [6.337, 1.878, 21.05], [8.087, 0.763, 20.773], [7.039, 9.437, 17.46], [6.624, 1.406, 15.902], [6.339, 8.5, 22.534], [4.588, 3.289, 20.562], [8.091, 8.544, 20.58], [3.23, 4.701, 18.451], [9.85, 1.594, 18.902], [6.335, 5.69, 22.58], [6.334, 0.444, 22.586], [6.52, 3.429, 14.163], [5.86, 4.766, 18.197], [4.479, 6.363, 18.022], [6.621, 8.119, 15.739], [0.957, 4.783, 18.699], [9.822, 9.392, 17.399], [4.587, 0.762, 20.765], [3.201, 7.844, 15.333], [1.209, 1.264, 18.118], [4.587, 9.796, 22.162], [1.087, 0.763, 20.766], [1.087, 4.544, 22.152], [5.207, 2.214, 14.866], [4.59, 8.542, 20.579], [7.712, 4.003, 18.582], [8.086, 4.542, 22.151], [4.194, 2.916, 16.504], [2.837, 0.446, 22.583], [0.808, 2.53, 13.24], [8.193, 3.331, 16.848], [1.399, 0.889, 16.168], [2.839, 7.132, 21.059], [9.834, 3.25, 22.526], [6.443, 2.207, 18.868], [1.136, 3.292, 17.432], [4.532, 3.14, 18.432], [1.069, 8.174, 18.144], [9.84, 8.503, 22.536], [8.082, 8.052, 18.4], [1.017, 6.103, 17.278], [4.144, 9.406, 11.803], [8.088, 6.018, 20.767], [9.836, 1.881, 21.054], [1.948, 9.921, 18.383], [9.839, 7.133, 21.06], [2.839, 5.691, 22.58], [9.905, 7.374, 19.022], [6.309, 7.191, 18.952], [9.499, 4.784, 18.772], [2.985, 1.893, 18.947], [2.838, 3.251, 22.518], [1.083, 3.29, 20.568], [9.838, 0.446, 22.587], [2.837, 1.879, 21.049], [8.087, 3.29, 20.565], [4.801, 8.038, 16.706], [9.837, 5.691, 22.58], [1.089, 6.015, 20.766], [2.892, 7.31, 18.887], [1.088, 8.541, 20.578], [8.257, 2.593, 14.903], [1.087, 9.797, 22.161], [6.338, 7.133, 21.059], [6.336, 3.248, 22.519], [0.09, 10.074, 15.639], [1.496, 8.491, 16.05], [7.973, 7.054, 16.689], [4.589, 6.015, 20.762], [2.837, 8.503, 22.532], [8.14, 10.174, 9.584], [9.488, 5.471, 16.146], [2.738, 7.256, 13.502], [9.242, 1.043, 15.804], [4.051, 9.466, 14.471], [8.956, 2.595, 9.936], [6.478, 2.373, 12.004], [4.225, 9.685, 18.639], [8.026, 0.887, 17.607], [0.519, 0.134, 11.977], [6.315, 6.484, 14.539], [9.896, 9.784, 13.729], [2.42, 4.135, 15.859], [5.115, 0.987, 13.224]]}, "notes_on_the_results": {"known_limit": "Where our DFT code holds a lanthanide's 4f shell in the core, it uses pslibrary's PAW files with an added f projector. That projector was set by agreement with VASP, so a repeat in VASP isn't wholly independent. "}, "run_times": ["melt and quench of 2 cells with the learned potential PET-MAD, 64 runs (158 atoms): 2,491 to 6,196 s each on 4 vCPUs (AMD EPYC, Intel Xeon).", "r²SCAN relaxation in our DFT code, 127 runs (158 atoms): 100 to 1,220 s each on 16 vCPUs (AMD EPYC, Intel Xeon).", "HSE06 single point in our DFT code, 4 runs (158 atoms): 748 to 918 s each on 16 vCPUs (Intel Xeon)."]}